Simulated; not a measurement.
{"formula": "Ca2ZnIn3", "space_group": "Pmm2", "property": "optical response and colour of a metal", "method": {"name": "r²SCAN", "program": "dft", "known_error": "In our tests on 21 metals, its reflectance near 633 nm missed the measured one by 4 percentage points in the median, but by 19 to 28 in copper, TiN and AuAl₂, and in an earlier test by 38 in VN."}, "notes": ["The spectrum is that of independent particles, without local fields or spin–orbit coupling. The free electrons' damping isn't calculated, but taken as 0.1 eV. The transitions between bands are smeared by 0.1 eV, and their lifetimes, which would smooth peaks and dips, are left out.", "A reflectance is a flat surface's at normal incidence, and the colour is that of its mirror reflection in daylight. They and ε are means over polarisations. The film is free-standing and has that mean ε, and the sunlight is AM1.5G. The sphere is far smaller than the wavelength, and a value for a range is a mean over photon energy. The dip is the lowest clear local minimum from 390 to 750 nm, and its place is only rough.", "The lowest plasmon is taken as the first energy at which ε₁ rises through zero with an ε₂ under 2, or under 5 if that zero is sharp. The strongest peak of energy loss can lie far higher. Over 8 eV ε₁ often grazes zero, so the plasmon can be many eV wide, and another zero could have counted. Its energy hasn't been tested against measurement."], "caution": "The crystal's structure or ground state is in some doubt; see the notes after the results.", "structure": {"cell": {"a": 3.792, "b": 4.812, "c": 8.37}, "sites": [["Ca", "1a", 0, 0, 0], ["Ca", "1b", 0, 0.5, 0.4877], ["Zn", "1c", 0.5, 0, 0.3225], ["In", "1c", 0.5, 0, 0.6434], ["In", "1d", 0.5, 0.5, 0.1722], ["In", "1d", 0.5, 0.5, 0.8284]], "relaxed_in": "r²SCAN", "starting_structure": "a calculated one from the Alexandria database"}, "values": {"unscreened_plasma_energy_of_free_electrons_eV": 5.36, "least_unscreened_plasma_energy_over_polarisations_eV": 4.03, "polarisation_of_plasmon_and_onset": "along a", "lowest_plasmon_eV": 11.47, "interband_onset_eV": null, "reflectance_percent": {"450 nm": 50, "550 nm": 62, "633 nm": 69, "650 nm": 70}, "permittivity_at_633_nm": {"ε1": -12, "ε2": 25}, "dip_in_reflectance": {"wavelength_nm": 420, "reflectance_percent": 47}, "interband_ε2": {"0.5 eV": 30, "0.75 eV": 13, "1 eV": 6.3, "1.25 eV": 8.3, "1.5 eV": 25, "2 eV": 22, "3 eV": 11, "5 eV": 4.8}, "plasmonic_quality_−ε1/ε2_at_633_nm": 0.5, "colour_CIELAB": {"L*": 83, "a*": 1, "b*": 11, "C*": 11}, "sunlight_absorbed_by_an_opaque_piece_percent": 35, "daylight_through_a_10_nm_film_percent": 26, "width_of_hyperbolic_range_eV": 0.41, "absorption_of_a_small_sphere_in_water_um2_per_um3": {"400 to 700 nm": 22, "700 to 1350 nm": 3.3}, "mean_interband_ε2_from_800_to_2500_nm": 14}, "ground_state": {"method": "r²SCAN", "program": "dft", "energy_above_hull_meV_per_atom": 45, "magnetic_order": "none"}, "notes_on_the_results": {"notes": ["The free electrons' plasma energy is 5.36 eV (7.3 along a, 4.0 along b and 4.0 along c). The plasmon is given for light polarised along a, where the crystal conducts best. That polarisation's ε₁ first rises through zero at 4.50 eV, but with an ε₂ of 3.8 that is too damped to count as a plasmon. With such a loss a zero counts only if its width is under a fifth of its energy, and this one's width is 1.37 eV. The lowest zero that is sharp, or has little loss, is the plasmon at 11.47 eV.", "Up to 8 eV, the mean ε₂ of the transitions between bands has local peaks of 35 at 1.7 eV and 13 at 3.2 eV. For light polarised along a, the ε₂ of the transitions between bands is already over 1 at 0.3 eV, the lowest energy that is looked at, so no onset is given. A clear window, in which it stays under 1 just above the plasmon, is looked for only where the plasmon lies under 5 eV.", "At 633 nm, depending on the polarisation, it reflects 67% along a, 70% along b and 71% along c, a contrast of 4 points.", "The absorption of a small sphere of it in water has no strong, clear peak between 0.5 and 5 eV, but rises to 103 μm² per μm³ by 5 eV. The sphere's plasmon needs ε₁ near −3.5 and a small ε₂.", "From 1.06 eV to 1.47 eV the crystal is hyperbolic: ε₁ is negative for one polarisation and positive for another, and in both larger in size than ε₂. The loss matters least at 1.28 eV, where ε is −28 + 3.9i along a, 21 + 13i along b and 24 + 14i along c. Its lower end is set by the positive ε₁, and just beyond it ε is 8.4 + 8.6i along c. Its upper end is set by the positive ε₁, and just beyond it ε is 31 + 32i along b.", "The remaining notes are on the crystal's structure and ground state.", "Another structure of this formula, one built by analogy with a form of Ca₂ZnGa₃, in space group Cm, lies 23 meV per atom below the crystal."]}, "run_times": {"this_property": ["r²SCAN single point with independent-particle optics (6 atoms, 378 k-points, 189-point k-mesh for the optics, 91 bands, k·p interpolation between the k-points): 65 s on 4 vCPUs (AMD EPYC)."]}}